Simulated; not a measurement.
{"formula": "La3MoO7", "space_group": "Pmn2_1", "property": "a calculation that gave no result", "of": {"calculation": "a core-hole calculation", "settings": {"element": "La", "functional": "hse06"}}, "method": {"name": "a core-hole calculation in HSE06, for the crystal as relaxed in r²SCAN+U (U = 2.7 eV on Mo)", "program": "dft"}, "notes": ["The remaining notes are on the crystal's structure and ground state.", "The gap in r²SCAN+U may be too narrow, but a U on Mo or W can also open a gap in a crystal that is really a metal.", "r²SCAN+U can choose the wrong magnetic order, or give one to a crystal that really has none.", "A U can give moments to a compound with one d electron that really has none, as it does the metal SrVO₃, and VO₂, whose ions really pair.", "With a U, an order of the d orbitals can distort a crystal far more than it really does."], "caution": "The crystal's structure or ground state is in some doubt; see the notes after the results.", "structure": {"cell": {"a": 11.149, "b": 7.716, "c": 7.625}, "sites": [["La", "2a", 0, 0.2414, 0], ["La", "2a", 0, 0.7419, 0.0624], ["La", "4b", 0.2216, 0.499, 0.73], ["La", "4b", 0.2244, 0.9982, 0.3407], ["Mo", "2a", 0, 0.2534, 0.5319], ["Mo", "2a", 0, 0.7527, 0.5366], ["O", "2a", 0, 0.0043, 0.4631], ["O", "2a", 0, 0.5037, 0.6081], ["O", "4b", 0.12, 0.7139, 0.344], ["O", "4b", 0.1214, 0.2148, 0.7324], ["O", "4b", 0.1259, 0.7906, 0.7065], ["O", "4b", 0.1311, 0.4956, 0.0109], ["O", "4b", 0.1316, 0.9974, 0.0641], ["O", "4b", 0.1336, 0.2922, 0.3842]], "relaxed_in": "r²SCAN+U (U = 2.7 eV on Mo)", "starting_structure": "a calculated one from the Materials Project"}, "ground_state": {"method": "r²SCAN+U", "program": "dft", "energy_above_hull_meV_per_atom": 6, "magnetic_order": "ferromagnetic", "kind_of_order_is_decided_in_this_method": false}, "notes_on_the_results": {"notes": ["The electrons did not reach self-consistency.", "The remaining notes are on the crystal's structure and ground state.", "The crystal's relaxation began in space group Pnma with 44 atoms in the primitive cell, and didn't keep that symmetry.", "The crystal lies 6 meV per atom above another structure of this formula, one from the Materials Project in space group P2_12_12_1.", "The magnetic order is undecided, since the lowest states are too close to rank with confidence.", "The gap depends on the order: in r²SCAN+U and on the same k-points, another state, with opposed spins and no net moment, has a gap that is 0.10 eV wider."]}, "run_times": {"this_calculation": ["HSE06 single point (44 atoms, 16 k-points, spin-polarised): 62 min on 16 vCPUs (AMD EPYC).", "PBEsol+U DFPT permittivity and Born charges with their ground state (44 atoms, 36 k-points, 144-point k-mesh for the field's response in a reduced basis, spin-polarised): 15 min on 32 vCPUs (AMD EPYC).", "pydefect, image-charge correction: 2 s on 4 vCPUs (AMD EPYC).", "HSE06 ΔSCF core-level binding energy from a ground state and a core-hole run, with its SCF unconverged (88 atoms, 8 k-points, spin-polarised): 1.8 h on 32 vCPUs (Intel Xeon).", "Together these used 81 vCPU-hours."]}}